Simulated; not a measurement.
{"fragment": "SiOC(CH3)(CHC(CH3)(O))", "formula": "SiC5H7O2", "face": "Pt(111)", "about": "Part of a network of reactions for the thermal atomic layer deposition of Pt on itself. The slab was cut from the crystal at rev-vdW-DF2's lattice (a = 3.954 Å), and is 6.8 Å thick, with its lowest 50% of atoms held. In rev-vdW-DF2's tests of this slab with Cl, CO and an adatom, a finer k-mesh than the energies' moved an energy of adsorption by up to 0.02 eV (1.5%), a wider cell (where the site was the same) by 0.03 eV (1.7%), and more held layers by 0.04 eV (2.7%), where the percentages are of those energies' mean size.", "method": "Plane-wave PAW DFT. rev-vdW-DF2 made the structures and vibrations, from starts that learned potentials proposed, and r²SCAN+rVV10, optB88-vdW and RPBE are single points on those structures. optB88-vdW is close kin to rev-vdW-DF2, so their agreement shows little, and RPBE has no dispersion, so it binds large fragments too weakly. A star marks what is adsorbed. Each fragment is alone in its cell on a clean face, where a film that grows is crowded and rough. Energies are electronic, with no zero-point energy unless they say so. The slab is Pt76, with its lowest 38 atoms held, in a cell of 1.29 nm² by 25 Å, with a dipole correction. Its k-mesh is 2×2 shifted for structures and 3×3 shifted for energies, which are extrapolated from a Gaussian smearing of 0.2 eV. Each energy had a search for lower electronic states. rev-vdW-DF2's also tested for a magnet, and the other methods have spin only where it found one. Free molecules and solids were relaxed in rev-vdW-DF2 too, in cells and meshes of their own, and each method has one cutoff for them and the slab. Atoms count as bonded within 1.22 times the sum of their covalent radii plus 0.1 Å, and hollows of different stacking aren't told apart. Wavenumbers are with the slab held still, so by the reduced mass the stretch of a bond to one of its atoms is too low, by up to about half where that atom is much the lighter.", "search": "The learned potential PET-MAD relaxed 112 starts, which were made by docking it at random sites. It then tried 96 changes to the lowest. Another learned potential relaxed 144 more starts. DFT relaxed 5 of the proposed structures.", "known_errors": ["Against 9 binding energies of H, O and small molecules on Ru, Rh and Ir, derived from measurements, the mean absolute error was 0.33 eV (29% of the mean size) in rev-vdW-DF2, 0.49 (43%) in r²SCAN+rVV10, 0.33 (29%) in optB88-vdW and 0.29 (25%) in RPBE. In rev-vdW-DF2, all of them were too strong. RPBE's error is mostly that of NH₃ and two alkanes, which it binds too weakly or not at all. In rev-vdW-DF2, 7 differences between them of over 0.2 eV (0.61 on average) were 25% off, and 100% had the right sign. So rev-vdW-DF2 missed our pass mark (0.2 eV and 25%, with differences under 50% off and 85% right in sign). Trends between faces are barely tested. No measured case had a halogen, a precursor or a large ligand, or was on Mo or a compound.", "A random 75 early fragments were searched again, about three times as hard and from another seed. In rev-vdW-DF2 that found a state over 0.1 eV lower (3% of a mean formation energy) in 6 of them, by at most 0.8 eV. The larger ones among them had had about 50 to 65 starts on PET-MAD, where later ones have 112."], "first_starts_that_became_something_else_on_PET-MAD": {"cyclo[C(CH3)(CHC(CH3)(O))OSi]*": 25, "cyclo[C(CH3)CHC(CH3)OSiO]*": 15, "[CH3][C]1[CH][C]2([CH3])[O][Si]2[O]1*": 3, "[CH3][C]([O])[CH]1[Si]2[O][C]12[CH3]*": 1}, "formation_energy_eV": {"reaction": "5 CH4(g) + 2 H2O(g) + SiH4(g) → SiOC(CH3)(CHC(CH3)(O))* + 10.5 H2(g)", "rev-vdW-DF2": 2.31, "r²SCAN+rVV10": 2.43, "optB88-vdW": 2.28, "RPBE": 5.17, "range": "2.89 eV, 95% of their mean size (0.15 eV without RPBE)", "signs": "agree"}, "in_rev-vdW-DF2": {"bonded": "O to 1 Pt; C to 1 Pt (×2); Si to 3 Pt", "bonds_to_the_slab_Å": {"O6–Pt(s)": [2.19], "C7–Pt(s)": [2.15], "C9–Pt(s)": [2.12], "Si15–Pt(s)": [2.26, 2.26, 2.4]}, "own_bonds_Å": {"C1–C5": 1.5, "C5–O6": 1.26, "C5–C7": 1.47, "C7–C9": 1.52, "C9–C10": 1.52, "C9–O14": 1.46, "O14–Si15": 1.66}, "bader_charge_e": 1.15, "bader_charges_e": {"C1": 0.01, "C5": 0.83, "O6": -1.05, "C7": -0.06, "C9": 0.37, "C10": 0.04, "O14": -1.29, "Si15": 2.02}, "work_function_eV": {"clean": 5.95, "with_it": 4.97}, "d_band_centre_of_the_bonded_atoms_when_clean_eV": -2.18, "largest_move_of_a_slab_atom_Å": 0.26, "wavenumbers_cm-1": "43 93 109 120 136 195 211 236 255 263 296 316 324 381 437 483 495 583 605 727 809 842 907 942 968 985 1024 1051 1126 1166 1301 1334 1347 1392 1413 1415 1422 1475 2914 2936 2998 3007 3011 3057 3057", "poses_and_their_eV_above_it_on_the_structures_mesh": [["O to 1 Pt; C to 1 Pt (×2); Si to 3 Pt", 0.0], ["Si to 3 Pt", 0.19]], "structure_Å": "C1 0.00 0.00 3.56; H2 0.33 -0.32 4.57; H3 0.59 0.88 3.29; H4 -1.07 0.26 3.59; C5 0.25 -1.11 2.59; O6 -0.74 -1.79 2.20; C7 1.64 -1.39 2.19; H8 2.36 -0.74 2.69; C9 2.10 -2.84 2.23; C10 1.33 -3.83 3.09; H11 1.78 -4.82 3.01; H12 0.27 -3.89 2.81; H13 1.41 -3.50 4.15; O14 3.48 -2.88 2.72; Si15 4.60 -3.01 1.51; Pt(s) -0.75 -2.31 0.06; Pt(s) 1.53 -0.62 0.18; Pt(s) 1.91 -3.39 0.19; Pt(s) 4.43 -4.69 0.01; Pt(s) 4.13 -1.49 -0.10; Pt(s) 6.64 -2.82 0.25"}, "doubts": ["Some of these results are doubtful; see the notes after them."], "notes_on_the_results": {"doubts": ["In DFT 2 of its 5 starts didn't stay whole, and the lowest of those became cyclo[C(CH3)CHC(CH3)OSiO]*, so this minimum may be a high and short-lived one, whose energy is no guide to how strongly the face binds it."]}, "run_times": ["a search for a fragment's poses with the learned potential PET-MAD (91 atoms): 723 s on 16 vCPUs (Intel Xeon).", "relaxations with a learned potential, and not DFT (91 atoms): 22 s on one shared H100.", "rev-vdW-DF2 relaxation of a slab, 6 runs (76 to 91 atoms): 85 to 694 s each on 16 vCPUs (AMD EPYC, Intel Xeon).", "rev-vdW-DF2 single point on a slab, with a search for lower electronic states, 3 runs (76 to 91 atoms): 26 to 716 s each on 16 vCPUs (AMD EPYC).", "r²SCAN+rVV10 single point on a slab, with a search for lower electronic states, 2 runs (76 to 91 atoms): 201 to 537 s each on 16 vCPUs (AMD EPYC, Intel Xeon).", "optB88-vdW single point on a slab, with a search for lower electronic states, 2 runs (76 to 91 atoms): 106 to 165 s each on 16 vCPUs (AMD EPYC, Intel Xeon).", "RPBE single point on a slab, with a search for lower electronic states, 2 runs (76 to 91 atoms): 88 to 111 s each on 16 vCPUs (AMD EPYC, Intel Xeon).", "rev-vdW-DF2 force constants of an adsorbate by finite differences in the DFT code, 3 runs (91 atoms): 947 to 1,383 s each on 16 vCPUs (Intel Xeon)."]}